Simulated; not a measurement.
{"formula": "Ga(OH)3", "space_group": "R-3", "property": "band gap", "method": {"name": "HSE06, without phonons or spin–orbit coupling, but for the values that name the coupling", "program": "dft"}, "notes": ["Coordinates of k are in the reciprocal axes of the conventional cell."], "values": {"band_gap_eV": 6.14, "gap_type": "indirect", "valence_top_at": "zone-boundary point k = (0.5, 0, 0.5)", "conduction_bottom_at": "Γ", "least_direct_gap_eV": 6.22, "least_direct_gap_at": "Γ", "band_gap_with_spin_orbit_eV": 6.14}, "structure": {"cell": {"a": 10.582, "c": 6.396}, "sites": [["Ga", "3a", 0, 0, 0], ["Ga", "9e", 0.5, 0, 0], ["O", "18f", 0.0168, 0.1622, 0.1773], ["O", "18f", 0.0477, 0.2719, 0.5888], ["H", "18f", 0.0269, 0.6047, 0.6572], ["H", "18f", 0.069, 0.8851, 0.7292]], "relaxed_in": "r²SCAN", "starting_structure": "a calculated one from the Materials Project"}, "ground_state": {"method": "r²SCAN", "program": "dft", "energy_above_hull_meV_per_atom": 0, "band_gap_eV": 4.92, "magnetic_order": "none"}, "notes_on_the_results": {"notes": ["Spin–orbit coupling doesn't change the gap in r²SCAN on this structure, and so is taken not to change HSE06's."], "on_the_method": {"known_error": "In our tests on 19 crystals other than halides to which it gave over 6 eV, HSE06 missed the measured gap, mostly an edge of absorption, by 0.65 eV on average, and was usually too narrow."}}, "run_times": {"this_property": ["HSE06 single point with band energies (28 atoms, 3×3×3 k-mesh, bands at 3 k-points): 13 s on 16 vCPUs (Intel Xeon).", "r²SCAN+SOC single point with band energies (28 atoms, 54 k-points, with a search for the band edges over many further k-points): 13 s on 16 vCPUs (Intel Xeon).", "Together these used 6.9 vCPU-minutes.", "Of these, the runs added for a study of the band edges with spin–orbit coupling (methods run: r²SCAN+SOC) used 3.5 vCPU-minutes.", "A calculation may also rest on runs that weren't added for it."]}}